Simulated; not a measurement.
{"formula": "FeP2", "space_group": "Pnnm", "property": "Seebeck coefficient against doping and temperature", "of": {"carriers": "holes"}, "method": {"name": "Boltzmann equation at a constant relaxation time, on r²SCAN's bands with spin–orbit coupling", "program": "The DFT code and BoltzTraP2 26.3.1", "known_error": "In our tests on 18 doped crystals with gaps under 1 eV in r²SCAN, it missed 76 measured coefficients by 24 μV/K in the median, and nine in ten by under 100."}, "notes": ["BoltzTraP2 interpolated the bands from 387 k-points that symmetry leaves distinct, and misses further points near the edges by about 1 meV.", "Each mass is that of one parabolic band with as many holes and the same conductivity or Seebeck coefficient. Those are of the holes alone, and count the undoped crystal's own among them.", "The values without an axis are for grains of all orientations side by side.", "While one sign of carrier conducts, the coefficient depends on how the relaxation time changes with energy, and not on its length. The second set of values has scattering in proportion to the density of states, which in doped crystals missed measurements by more, nearly always falling short, and sometimes had the wrong sign.", "Doping only moves the Fermi level in the static crystal's bands, which is crude at 10²¹ per cm³. Phonon drag and polarons are left out, and whether the crystal can be so doped or so heated isn't calculated."], "caution": "Some of these results are doubtful; see the notes after them.", "structure": {"cell": {"a": 4.928, "b": 5.633, "c": 2.718}, "sites": [["Fe", "2a", 0, 0, 0], ["P", "4g", 0.1713, 0.3692, 0]], "relaxed_in": "r²SCAN", "starting_structure": "a calculated one from the Materials Project"}, "values": {"net_doping_per_cm3": [1e+18, 1e+19, 1e+20, 1e+21], "seebeck_coefficient_microvolt_per_K": {"300 K": [722, 524, 330, 160], "600 K": [113, 610, 442, 253], "900 K": [-168, -48, 426, 303]}, "seebeck_coefficient_with_scattering_by_density_of_states_microvolt_per_K": {"300 K": [633, 435, 244, 83], "600 K": [-403, 427, 350, 167], "900 K": [-370, -346, 156, 234]}, "seebeck_coefficient_by_axis_microvolt_per_K": {"a": {"300 K": [702, 504, 310, 140], "600 K": [-21, 567, 408, 218], "900 K": [-283, -192, 349, 263]}, "b": {"300 K": [756, 558, 362, 183], "600 K": [437, 659, 474, 282], "900 K": [130, 258, 495, 327]}, "c": {"300 K": [715, 518, 323, 156], "600 K": [-20, 595, 438, 249], "900 K": [-248, -146, 396, 302]}}, "conductivity_over_relaxation_time_1e18_per_ohm_m_s": {"300 K": [0.011, 0.11, 1.1, 11], "600 K": [0.026, 0.096, 0.93, 8.9], "900 K": [0.44, 0.41, 0.84, 7.5]}, "conductivity_over_relaxation_time_by_axis_1e18_per_ohm_m_s": {"a": {"300 K": [0.014, 0.14, 1.4, 12], "600 K": [0.031, 0.098, 0.94, 8.6], "900 K": [0.54, 0.47, 0.74, 6.2]}, "b": {"300 K": [0.01, 0.1, 1.1, 12], "600 K": [0.023, 0.11, 1.1, 11], "900 K": [0.33, 0.35, 1.1, 10]}, "c": {"300 K": [0.0095, 0.095, 0.94, 8.8], "600 K": [0.025, 0.077, 0.74, 7.1], "900 K": [0.45, 0.4, 0.68, 5.9]}}, "undoped_seebeck_coefficient_microvolt_per_K": {"600 K": -224, "900 K": -180}, "undoped_seebeck_coefficient_with_scattering_by_density_of_states_microvolt_per_K": {"600 K": -523, "900 K": -371}, "undoped_seebeck_coefficient_by_axis_microvolt_per_K": {"a": {"600 K": -326, "900 K": -291}, "b": {"600 K": 113, "900 K": 115}, "c": {"600 K": -329, "900 K": -257}}, "undoped_conductivity_over_relaxation_time_1e18_per_ohm_m_s": {"600 K": 0.028, "900 K": 0.45}, "undoped_conductivity_over_relaxation_time_by_axis_1e18_per_ohm_m_s": {"a": {"600 K": 0.036, "900 K": 0.55}, "b": {"600 K": 0.02, "900 K": 0.33}, "c": {"600 K": 0.029, "900 K": 0.46}}, "undoped_carriers_of_each_sign_per_cm3": {"600 K": 9.2e+17, "900 K": 1.6e+19}, "fermi_level_below_the_valence_band_top_eV": {"300 K": [-0.14, -0.08, -0.02, 0.06], "600 K": [-0.34, -0.24, -0.12, 0.01], "900 K": [-0.39, -0.37, -0.25, -0.07]}, "conductivity_mass_in_electron_masses": {"300 K": [2.5, 2.5, 2.5, 2.6], "600 K": [3.0, 3.0, 3.0, 3.2], "900 K": [3.6, 3.6, 3.7, 3.8]}, "seebeck_mass_in_electron_masses": {"300 K": [5.9, 5.9, 6.0, 6.7], "600 K": [7.2, 7.2, 7.3, 7.5], "900 K": [7.5, 7.5, 7.5, 7.5]}, "highest_power_factor_over_relaxation_time_1e10_W_per_m_K2_s": {"300 K": 28, "600 K": 57, "900 K": 69}, "doping_at_that_power_factor_per_cm3": {"300 K": 1e+21, "600 K": 1e+21, "900 K": 1e+21}, "seebeck_coefficient_at_that_power_factor_microvolt_per_K": {"300 K": 160, "600 K": 253, "900 K": 303}, "gap_of_these_bands_eV": 0.65}, "ground_state": {"method": "r²SCAN", "program": "dft", "energy_above_hull_meV_per_atom": 0, "magnetic_order": "none"}, "notes_on_the_results": {"notes": ["The undoped crystal's own electrons and holes change the coefficient by 10 μV/K or more up to 10¹⁹ per cm³ at 600 K and up to 10²⁰ at 900 K, and the second set's often at heavier doping and lower temperature too. Those values, of which some even have their sign reversed, hang on the gap, and on giving electrons and holes the same relaxation time. r²SCAN usually makes a gap too narrow. HSE06 gives these bands a gap of 1.54 eV.", "The bands have a gap of 0.65 eV, against a gap of 0.67 eV without spin–orbit coupling.", "Within 0.3 eV of their top, the valence bands have maxima at a point near k = (0, 0.5, 0.2) (2 valleys), at a point near k = (0, 0.5, 0.2) (2 valleys, 0.03 eV lower), at Γ (one valley, 0.10 eV lower), at the zone-boundary point k = (0.5, 0.5, 0.5) (one valley, shared by 2 bands, 0.10 eV lower) and further off at other points. Here k is in the reciprocal axes of the conventional cell. Valleys with a barrier of under 15 meV between them count as one.", "The undoped values hang on the gap, and the coefficient above all on the assumption that electrons and holes have the same relaxation time. At 300 K the gap is too wide for the sums to give them.", "The highest power factor is sought among the dopings of 10¹⁷ to 10²¹ per cm³ that give the coefficient the carriers' own sign, and leave the Fermi level within 0.5 eV of the gap. At 300, 600 and 900 K it is still rising at one of those limits.", "The remaining notes are on the crystal's structure and ground state.", "At its size, the gap in r²SCAN is typically 20 to 40% too narrow, by our tests, and can be under half the real one."]}, "run_times": {"this_property": ["r²SCAN+SOC single point with band energies, 3 runs (6 atoms, 270 k-points): from 8 s (bands at 73 k-points) to 14 s (bands at 255 k-points) on 16 vCPUs (AMD EPYC), summing to 31 s.", "BoltzTraP2, band interpolation and Boltzmann transport (6 atoms, 8 bands, 387 irreducible k-points): 10 s on 4 vCPUs (AMD EPYC).", "BoltzTraP2, band interpolation and search for valleys (6 atoms, 8 bands, 387 irreducible k-points): 7 s on 4 vCPUs (AMD EPYC).", "Together these used 9.4 vCPU-minutes."]}}